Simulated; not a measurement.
{"formula": "Ca3Ag3SbP2", "space_group": "P-62m", "property": "relaxed structure and formation energy", "method": {"name": "r²SCAN", "program": "dft", "known_error": "On compounds other than oxides and halides in our tests, it missed measured formation enthalpies by 0.06 eV per atom and volumes by 1.6% on average. Its competing phases and elements may have used any of our builds. Put on one zero, their energies agreed within 0.13 meV per atom in nine of ten, but about one magnetic run in fifty ended in another state."}, "notes": ["A learned potential took the relaxation's first steps, and DFT finished it. No distortion of lower symmetry was looked for, except any that an order of spins or orbitals brings, so the crystal may be unstable against one.", "The values with spin–orbit coupling rest on a further run, with no atom moved. All the others leave it out.", "The hull is built from a list of measured and predicted phases of these elements, in the same method. Most of those were relaxed by a learned potential and then loosely by DFT, which in a few left the potential's cell as it was.", "In our tests the cohesive energies of 22 transition metals missed by 0.4 eV per atom on average, and a compound carries its elements' errors in proportion.", "Our list of phases has no other structure of this formula, so none was compared.", "Its two gaps alone don't show whether spin–orbit coupling has inverted the bands."], "caution": "Some of these results are doubtful; see the notes after them.", "structure": {"cell": {"a": 7.201, "c": 4.302}, "sites": [["Ca", "3f", 0.4303, 0, 0], ["Ag", "3g", 0.7342, 0, 0.5], ["Sb", "1a", 0, 0, 0], ["P", "2d", "1/3", "2/3", 0.5]], "relaxed_in": "r²SCAN", "before_relaxation": {"source": "a calculated one from the Open Quantum Materials Database", "space_group": "P-62m", "cell": {"a": 7.25, "c": 4.312}, "sites": [["Ca", "3f", 0.4289, 0, 0], ["Ag", "3g", 0.7329, 0, 0.5], ["Sb", "1a", 0, 0, 0], ["P", "2d", "1/3", "2/3", 0.5]]}}, "values": {"formation_energy_eV_per_atom": -0.849, "energy_above_hull_meV_per_atom": 5, "cohesive_energy_eV_per_atom": 3.54, "band_gap_eV": 0.0, "states_at_fermi_level_per_eV_per_atom": 0.003, "unenhanced_sommerfeld_coefficient_mJ_per_K2_per_mol_of_atoms": 0.007, "density_g_per_cm3": 5.39, "volume_Å3_per_atom": 21.46, "magnetic_order": "none", "formation_energy_with_spin_orbit_eV_per_atom": -0.849, "band_gap_with_spin_orbit_eV": 0.07, "dimensions_of_bonding": 3, "is_polar": false, "nearest_neighbours_Å": {"Ag–P": 2.68, "Ag–Sb": 2.88, "Ca–P": 3.03}, "neighbours": {"Ca": "4 P at 3.03 Å, 6 Ag (2 at 3.07 and 4 at 3.46 Å) and 1 Sb at 3.10 Å", "Ag": "2 P at 2.68 Å, 2 Sb at 2.88 Å, 6 Ca (2 at 3.07 and 4 at 3.46 Å) and 2 Ag at 3.32 Å", "Sb": "6 Ag at 2.88 Å and 3 Ca at 3.10 Å", "P": "3 Ag at 2.68 Å and 6 Ca at 3.03 Å [PAg₃Ca₆ tricapped trigonal prism]"}, "shortest_distances_of_other_pairs_Å": {"Ca–Ca": 3.7}, "lowest_mixture_of_other_formulas": [{"formula": "CaAgP", "space_group": "P-62m", "share_of_atoms": 0.667, "formation_energy_eV_per_atom": -0.876, "structure_is_from": "the Materials Project"}, {"formula": "CaAgSb", "space_group": "P-62m", "share_of_atoms": 0.333, "formation_energy_eV_per_atom": -0.808, "structure_is_by_analogy": true}], "energy_above_that_mixture_meV_per_atom": 5}, "notes_on_the_results": {"notes": ["The states at the Fermi level are averaged over about 0.1 eV. The mesh of k-points doesn't resolve so few, so they and the Sommerfeld coefficient are only rough.", "Through its 4 P, Ca shares edges with 6 Ca, and corners with 8 Ca (Ca–P–Ca 139°). That count leaves out Ag and Sb.", "The formation energy is relative to fcc Ca, fcc Ag, rhombohedral Sb and black P (measured enthalpies usually start from red P or else from white P, which lies higher).", "The CaAgSb in the mixture lies 7 meV per atom below a measured form, which is in space group Pnma (COD 1509165).", "No moments survive from a start with parallel spins.", "Any gap is under 0.05 eV, as the valence and conduction bands touch or nearly do. They are at most 0.01 eV apart.", "Its bands, in r²SCAN, touch or overlap only slightly, and that functional can close a real gap."]}, "run_times": {"relaxation_and_ground_state": ["The learned potential PET-MAD, first guess at the structure, which DFT may not use (9 atoms): 17 s on 4 vCPUs (Intel Xeon).", "r²SCAN single point, 5 runs (9 atoms): from 7 s (96 k-points, light settings) to 15 s (360 k-points) on 4 vCPUs (AMD EPYC), summing to 57 s.", "r²SCAN relaxation (9 atoms, 112 k-points, 5 steps): 15 s on 4 vCPUs (AMD EPYC).", "r²SCAN single point with band energies, 5 runs (9 atoms, 175 k-points): from 10 s (bands at 4 k-points) to 25 s (bands at 88 k-points) on 4 vCPUs (AMD EPYC), summing to 75 s.", "r²SCAN single point with band energies (9 atoms, 175 k-points, bands at 322 k-points): 14 s on 16 vCPUs (AMD EPYC).", "r²SCAN single point with density of states (9 atoms, 112 k-points, 896-point k-mesh for the density of states): 22 s on 4 vCPUs (AMD EPYC).", "r²SCAN+SOC single point with density of states (9 atoms, 112 k-points, 896-point k-mesh for the density of states): 53 s on 16 vCPUs (AMD EPYC).", "r²SCAN+SOC single point with band energies, 2 runs (9 atoms, 112 k-points): 10 s (with a search for the band edges over many further k-points) and 12 s (bands at 8 k-points) on 16 vCPUs (AMD EPYC).", "Together these used 36 vCPU-minutes."]}}